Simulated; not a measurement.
{"formula": "Ag2FeF5", "space_group": "Immm", "property": "altermagnetism and spin splitting", "method": {"name": "r²SCAN+U (U = 2.5 eV on Fe)", "program": "dft", "known_error": "Its classing of a given order agreed with a second analysis for all 137 antiferromagnets in our tests, so it is as sure as the calculated order and structure."}, "notes": ["The remaining notes are on the crystal's structure and ground state.", "In our tests on five chlorides and bromides, the gap in r²SCAN with a U was up to 1.5 eV too narrow. We have tested no fluoride, whose gap may be several eV too narrow.", "r²SCAN+U can choose the wrong magnetic order, or give one to a crystal that really has none."], "values": {"is_altermagnet": false, "largest_spin_moment_within_a_sphere_μB": 4.06}, "structure": {"cell": {"a": 3.91, "b": 5.593, "c": 10.06}, "sites": [["Ag", "4i", 0, 0, 0.3527], ["Fe", "2a", 0, 0, 0], ["F", "2b", 0, 0.5, 0.5], ["F", "8l", 0, 0.2433, 0.1355]], "relaxed_in": "r²SCAN+U (U = 2.5 eV on Fe)", "starting_structure": "a calculated one from the Alexandria database"}, "ground_state": {"method": "r²SCAN+U", "program": "dft", "energy_above_hull_meV_per_atom": 0, "magnetic_order": "antiferromagnetic"}, "notes_on_the_results": {"notes": ["In the calculated order, spins are opposed in all of the Fe–Fe pairs at 3.91 Å and in all at 5.59 Å. The real crystal's pattern can be another.", "It isn't an altermagnet, since a translation takes one spin's atoms to the other's, which makes the two spins' bands the same at every k-point. None of the orders that were searched is one.", "The remaining notes are on the crystal's structure and ground state.", "The crystal's relaxation began in space group C2/c with 16 atoms in the primitive cell, and ended within 0.03 Å of the higher symmetry of space group Immm."]}}